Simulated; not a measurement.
{"formula": "Sr3Al2TiO9", "space_group": "P-3m1", "property": "magnetic moments under pressure", "method": {"name": "r²SCAN, from cells of slightly less and more volume with the shape and atoms relaxed, at 0 K", "program": "dft", "known_error": "In our tests of r²SCAN on three strongly magnetic metals, the net moment's fall with pressure was within 12% of the measured one in two of them, but three times too small in YFe₂, and in 29 crystals whose d ln m/d ln V was 1 or more, another meta-GGA found no magnetic order in half, and typically differed by a factor of two in the rest."}, "notes": ["The remaining notes are on the crystal's structure and ground state.", "r²SCAN can give a metal moments that are too large, or that the real one lacks, and can choose the wrong order."], "caution": "The crystal's structure or ground state is in some doubt; see the notes after the results.", "values": {"log_moment_slope_with_log_volume": 0.39, "hydrostatic_bulk_modulus_GPa": 173}, "structure": {"cell": {"a": 5.424, "c": 6.646}, "sites": [["Sr", "1a", 0, 0, 0], ["Sr", "2d", "1/3", "2/3", 0.3325], ["Al", "2d", "1/3", "2/3", 0.8362], ["Ti", "1b", 0, 0, 0.5], ["O", "3e", 0.5, 0, 0], ["O", "6i", 0.1691, 0.8309, 0.6701]], "relaxed_in": "r²SCAN", "starting_structure": "a calculated one from the Alexandria database"}, "ground_state": {"method": "r²SCAN", "program": "dft", "energy_above_hull_meV_per_atom": 59, "magnetic_order": "ferromagnetic", "kind_of_order_is_decided_in_this_method": false}, "notes_on_the_results": {"notes": ["With 2% less and more volume (steps of 0.02 in ln V), and the shape and atoms relaxed, in the same magnetic order, the pressure changes by +3.60 and −3.31 GPa, which is a bulk modulus of 173 GPa. Each 1% of volume changes a by 0.33% and c by 0.35%.", "The integral of the spin density's size, which is 0.16 μB per atom, changes by −0.84% when squeezed and by +0.74% when stretched, so d ln m/d ln V is 0.39. The net moment changes by −0.007 and +0.005 μB per formula unit.", "The remaining notes are on the crystal's structure and ground state.", "The magnetic order is undecided, since the lowest states are too close to rank with confidence.", "The ground state's Fermi level lies about 0.7 eV below a gap of about 3.1 eV, with 2 holes between them for every 15 atoms. The crystal's carriers and moments are those of holes in its anions' p bands. A functional without exact exchange spreads such holes too far, and so can a hybrid on the same symmetric structure. A real crystal would probably trap them, on single anions or in bonds between two, and not be a magnetic metal."]}, "run_times": {"this_property": ["r²SCAN relaxation in a fixed cell, 5 runs (15 atoms, 486 k-points, spin-polarised): from 14 s (2 steps) to 27 s (3 steps) on 16 vCPUs (AMD EPYC), summing to 1.8 min."]}}